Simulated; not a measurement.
{"material": "amorphous SiO₂/largely crystalline HfO₂ with an oxide layer of 75% Ba and 25% Sr", "family": "dipole layers between amorphous silica and largely crystalline hafnia", "design": {"dopant": "Sr", "codopant": "Ba", "share": 75}, "added_cations_1e14_per_cm2": {"Ba": 5.44, "Sr": 1.81}, "method": "Learned potentials made this structure. NEP89 quenched the two films, and PET-MAD relaxed them, and then, with every mass set to 25 u, melted the middle of the stack at 5000 K, held it at 3200 K for 4.5 ps, cooled it to 1400 K in 9 ps and then to 100 K, and relaxed it. r²SCAN at 500 eV (PAW, Γ point, dipole correction) then relaxed it for up to 12 steps, towards 0.12 eV/Å. Atoms tagged 0 stayed where the potentials put them, and those tagged 2 moved as one body. The undoped stacks' and crystalline oxides' values were calculated beforehand in the DFT code, with the same PAW files. A threshold shift is the vacuum step of a blank, which is the same stack with a layer of HfO₂, less this stack's.", "check_against_measurements": "This method missed its check: for six elements, differences between mean shifts were 0.32 V off, where 0.25 was allowed and predicting no change gives 0.44. That supports a large change's direction, and not its size. The other quantities are unchecked. No measured shift was compared for Ba. Measured with Sr alone, in other stacks: the most negative of five caps of unknown dose (Kirsch et al., Applied Physics Letters, 2008), whose shifts were 0.25 to 0.6 V in size (Sivasubramani et al., VLSI Symposium 2007).", "limits": "There is no silicon channel, gate metal or fixed charge, and the layer was put at the interface by hand. The potentials have no explicit long-range electrostatics. PET-MAD's energies favour large dipoles more than r²SCAN's do, so it probably exaggerates differences between layers. The slab's free faces can set its gap. The melt's height is fixed by an assumed volume for each oxide, which the added thickness mostly repeats.", "note": "This is one small glass. Its step scatters from glass to glass by 0.6 to 1.2 V, depending on the layer, so only the mean of many is a prediction. A state's shares are as the DFT code divides it among the atoms, and another division would give other shares.", "zero_of_the_shifts": "The blank only adds HfO₂ to HfO₂, which should shift nothing, yet its vacuum step lies 0.26 ± 0.05 V from that of the stack with no layer, for an unknown cause. So the zero of these shifts is unsure by about that much, and those from the blank were mostly more negative than the measured ones.", "threshold_shift_of_all_cells_V": {"mean": -1.369, "standard_error": 0.078, "cells": 128, "mean_from_the_stack_with_no_layer": -1.104}, "r2SCAN": {"vacuum_step_hafnia_less_silica_eV": 0.129, "slab_gap_eV": 3.902, "highest_filled_state_shares": {"O": 0.95, "Si": 0.0, "Hf": 0.05, "Ba": 0.0, "Sr": 0.0}, "lowest_empty_state_shares": {"O": 0.62, "Si": 0.09, "Hf": 0.07, "Ba": 0.19, "Sr": 0.04}, "threshold_shift_V": -1.7, "largest_force_left_eV_per_angstrom": 0.072, "dopants": {"Ba": {"effective_coordination_number": 5.15, "oxygen_bond_angstrom": 2.71, "share_of_its_oxygens_on_Si": 0.35, "share_of_its_oxygens_on_Hf": 0.77}, "Sr": {"effective_coordination_number": 5.12, "oxygen_bond_angstrom": 2.492, "share_of_its_oxygens_on_Si": 0.33, "share_of_its_oxygens_on_Hf": 0.83}}, "Si_O_Si_bridges": 43, "oxygens_on_one_Si": 10, "O_O_bonds": 0}, "structure_from_the_learned_potentials": {"cell_angstrom": [10.5, 10.5, 30.0], "elements": "O Si Si O O Si Si O O Si O O O O O O Si Si O O O O O Si O O O O O Si O O Si Si Si O O O O O Si O Si O O Si O Si O O O O O O Si Si Si O Si O Si O O O O O Si Si Si O O O O O O O Hf O O Hf Hf O Hf O Hf O O Hf O O O Hf O O Hf O Hf O O Hf O O O O Hf O O O Hf Hf O O O Hf O Hf O Hf O O O Hf O Hf O Hf O O O Hf O O Hf O O Hf O Hf O O O Hf O O O Ba O O Sr Ba Sr O Ba Ba Ba O O O O Ba", "tags": "0111011010010010000011001111000001011000110100110100011000110100110110001221211212112121121222211112112222122112222121112112211212111221221121221111111111111111", "positions_angstrom": [[3.617, 1.126, 7.6], [0.507, 1.269, 11.583], [8.287, 0.542, 12.137], [8.062, 0.852, 10.542], [2.63, 7.328, 5.773], [6.71, 4.633, 11.024], [3.178, 1.914, 11.812], [6.095, 4.151, 6.01], [8.626, 7.316, 13.742], [1.507, 3.139, 6.396], [9.418, 0.23, 6.227], [2.017, 8.132, 10.352], [2.141, 4.634, 6.157], [0.182, 6.115, 6.219], [6.169, 3.204, 10.413], [10.441, 2.784, 6.064], [6.279, 2.517, 6.2], [1.749, 6.162, 6.549], [7.219, 9.412, 7.078], [8.988, 1.961, 8.15], [3.569, 0.78, 12.815], [8.686, 9.501, 12.326], [2.459, 2.173, 5.499], [8.832, 9.543, 7.18], [6.438, 4.409, 12.624], [4.866, 8.188, 11.411], [8.744, 7.21, 11.108], [2.756, 8.738, 13.024], [9.32, 8.074, 6.783], [2.61, 7.685, 8.869], [4.846, 8.746, 6.54], [6.202, 2.205, 7.799], [6.778, 5.261, 7.0], [8.095, 7.65, 15.277], [9.443, 6.507, 7.155], [0.062, 1.42, 10.046], [9.658, 1.436, 12.5], [1.699, 2.822, 7.991], [9.465, 6.393, 8.786], [7.808, 2.2, 5.748], [9.257, 8.002, 12.402], [5.886, 5.953, 10.614], [3.26, 8.761, 6.316], [0.224, 5.367, 10.978], [5.09, 1.649, 5.484], [9.194, 1.832, 6.525], [3.096, 1.686, 10.16], [1.668, 8.786, 11.868], [9.324, 9.931, 8.678], [8.281, 4.726, 10.726], [3.969, 6.852, 9.182], [2.619, 8.9, 7.794], [6.53, 4.688, 8.5], [1.129, 10.301, 11.696], [4.903, 4.081, 13.266], [3.077, 2.262, 8.627], [6.088, 8.315, 7.446], [6.265, 6.781, 6.956], [9.392, 5.906, 10.352], [1.583, 2.384, 12.057], [3.602, 1.123, 5.969], [4.061, 3.254, 12.094], [8.343, 5.433, 6.656], [1.749, 6.509, 8.157], [7.163, 0.964, 13.193], [9.113, 6.847, 16.28], [5.746, 3.326, 8.877], [9.193, 0.908, 9.357], [5.242, 7.385, 10.144], [5.972, 8.356, 9.079], [3.092, 10.142, 5.466], [4.138, 3.494, 8.727], [5.146, 9.744, 18.542], [0.295, 7.91, 22.51], [0.344, 9.661, 24.465], [9.622, 9.29, 19.976], [1.71, 9.66, 22.99], [8.908, 4.464, 18.418], [0.13, 3.15, 16.411], [6.959, 2.653, 23.009], [7.992, 7.727, 20.257], [5.547, 0.908, 22.52], [8.86, 2.702, 17.188], [1.863, 9.572, 20.856], [9.55, 4.404, 24.101], [1.303, 4.187, 18.656], [8.402, 9.657, 24.53], [2.02, 2.672, 17.066], [2.354, 1.192, 15.707], [8.07, 4.403, 22.722], [7.328, 7.44, 18.435], [6.959, 6.154, 23.008], [3.145, 9.658, 24.525], [8.404, 6.157, 24.53], [1.71, 2.659, 22.988], [8.844, 0.939, 18.182], [5.121, 3.609, 16.548], [8.525, 1.638, 15.475], [1.717, 2.896, 20.916], [6.962, 9.655, 23.004], [1.45, 1.17, 18.391], [5.634, 5.189, 17.69], [5.589, 2.653, 24.481], [5.543, 4.402, 22.522], [1.708, 6.16, 22.99], [2.825, 7.91, 22.706], [9.606, 2.482, 20.346], [8.073, 7.905, 22.717], [9.549, 7.906, 24.1], [5.34, 1.147, 18.699], [9.674, 6.435, 20.178], [5.544, 7.899, 22.522], [8.403, 2.653, 24.534], [9.551, 0.906, 24.099], [5.589, 6.151, 24.481], [0.696, 7.825, 20.249], [0.293, 4.408, 22.509], [8.562, 0.742, 20.134], [3.863, 1.058, 20.126], [3.156, 4.191, 16.277], [0.346, 2.659, 24.466], [6.919, 0.495, 15.189], [6.812, 1.703, 19.89], [4.292, 4.407, 24.103], [5.588, 9.655, 24.471], [3.182, 10.226, 14.605], [1.334, 7.844, 18.419], [2.827, 0.907, 22.704], [1.736, 6.134, 20.865], [4.292, 7.906, 24.103], [7.508, 4.007, 16.232], [4.066, 2.653, 18.04], [1.942, 1.037, 20.253], [2.823, 4.412, 22.706], [0.345, 6.157, 24.467], [7.619, 5.72, 17.438], [0.298, 0.913, 22.508], [4.293, 0.906, 24.101], [6.095, 1.632, 16.771], [5.119, 9.911, 14.995], [8.076, 0.906, 22.714], [0.016, 4.297, 20.152], [3.146, 2.658, 24.517], [3.146, 6.16, 24.522], [2.595, 8.73, 15.746], [4.7, 7.898, 17.091], [5.246, 3.213, 14.561], [6.856, 6.321, 20.956], [4.487, 9.234, 20.786], [3.865, 4.51, 20.217], [4.979, 7.631, 13.578], [4.097, 5.444, 13.393], [1.142, 6.027, 16.705], [0.219, 9.774, 17.066], [2.568, 5.276, 11.15], [7.99, 9.274, 15.473], [6.677, 6.915, 15.553], [0.373, 7.956, 12.448], [7.149, 9.582, 20.865], [8.716, 3.652, 13.862]]}, "structure_after_r2SCAN": {"cell_angstrom": [10.5, 10.5, 30.0], "elements": "O Si Si O O Si Si O O Si O O O O O O Si Si O O O O O Si O O O O O Si O O Si Si Si O O O O O Si O Si O O Si O Si O O O O O O Si Si Si O Si O Si O O O O O Si Si Si O O O O O O O Hf O O Hf Hf O Hf O Hf O O Hf O O O Hf O O Hf O Hf O O Hf O O O O Hf O O O Hf Hf O O O Hf O Hf O Hf O O O Hf O Hf O Hf O O O Hf O O Hf O O Hf O Hf O O O Hf O O O Ba O O Sr Ba Sr O Ba Ba Ba O O O O Ba", "tags": "0111011010010010000011001111000001011000110100110100011000110100110110001221211212112121121222211112112222122112222121112112211212111221221121221111111111111111", "positions_angstrom": [[3.617, 1.126, 7.6], [0.528, 1.264, 11.571], [8.302, 0.538, 12.12], [8.07, 0.868, 10.53], [2.63, 7.328, 5.773], [6.727, 4.641, 10.995], [3.203, 1.913, 11.789], [6.095, 4.151, 6.01], [8.615, 7.283, 13.692], [1.507, 3.139, 6.396], [9.418, 0.23, 6.227], [2.003, 8.127, 10.336], [2.141, 4.634, 6.157], [0.182, 6.115, 6.219], [6.181, 3.205, 10.406], [10.441, 2.784, 6.064], [6.279, 2.517, 6.2], [1.749, 6.162, 6.549], [7.219, 9.412, 7.078], [8.988, 1.961, 8.15], [3.611, 0.75, 12.744], [8.68, 9.488, 12.282], [2.459, 2.173, 5.499], [8.832, 9.543, 7.18], [6.45, 4.447, 12.588], [4.848, 8.165, 11.407], [8.749, 7.191, 11.084], [2.775, 8.699, 12.985], [9.32, 8.074, 6.783], [2.61, 7.685, 8.869], [4.846, 8.746, 6.54], [6.202, 2.205, 7.799], [6.778, 5.261, 7.0], [8.136, 7.57, 15.258], [9.443, 6.507, 7.155], [0.081, 1.418, 10.031], [9.68, 1.415, 12.484], [1.699, 2.822, 7.991], [9.465, 6.393, 8.786], [7.808, 2.2, 5.748], [9.252, 7.992, 12.376], [5.903, 5.958, 10.583], [3.26, 8.761, 6.316], [0.245, 5.354, 10.955], [5.09, 1.649, 5.484], [9.194, 1.832, 6.525], [3.106, 1.674, 10.142], [1.67, 8.782, 11.854], [9.324, 9.931, 8.678], [8.294, 4.712, 10.683], [3.969, 6.852, 9.182], [2.619, 8.9, 7.794], [6.53, 4.688, 8.5], [1.138, 10.293, 11.671], [4.938, 4.076, 13.248], [3.077, 2.262, 8.627], [6.088, 8.315, 7.446], [6.265, 6.781, 6.956], [9.407, 5.889, 10.342], [1.608, 2.374, 12.041], [3.602, 1.123, 5.969], [4.073, 3.262, 12.081], [8.343, 5.433, 6.656], [1.749, 6.509, 8.157], [7.19, 0.961, 13.179], [9.173, 6.719, 16.196], [5.746, 3.326, 8.877], [9.204, 0.911, 9.358], [5.241, 7.383, 10.136], [5.972, 8.356, 9.079], [3.092, 10.142, 5.466], [4.138, 3.494, 8.727], [5.302, 9.672, 18.455], [0.521, 7.832, 22.398], [0.57, 9.584, 24.353], [9.863, 9.213, 19.826], [1.936, 9.582, 22.878], [9.063, 4.396, 18.366], [0.247, 3.103, 16.32], [7.185, 2.575, 22.897], [8.219, 7.652, 20.169], [5.774, 0.83, 22.408], [9.016, 2.638, 17.158], [2.08, 9.484, 20.742], [9.776, 4.326, 23.989], [1.457, 4.108, 18.537], [8.629, 9.58, 24.418], [2.143, 2.622, 16.993], [2.459, 1.137, 15.624], [8.296, 4.325, 22.61], [7.505, 7.39, 18.364], [7.185, 6.076, 22.896], [3.372, 9.58, 24.413], [8.63, 6.079, 24.418], [1.936, 2.581, 22.876], [8.999, 0.825, 18.049], [5.225, 3.57, 16.5], [8.606, 1.594, 15.429], [1.904, 2.836, 20.799], [7.188, 9.577, 22.892], [1.584, 1.108, 18.3], [5.728, 5.125, 17.694], [5.815, 2.575, 24.369], [5.769, 4.325, 22.41], [1.935, 6.082, 22.878], [3.051, 7.832, 22.594], [9.805, 2.375, 20.193], [8.299, 7.827, 22.605], [9.775, 7.828, 23.988], [5.463, 1.076, 18.593], [9.902, 6.369, 20.058], [5.77, 7.821, 22.41], [8.629, 2.575, 24.422], [9.777, 0.829, 23.987], [5.816, 6.074, 24.369], [0.935, 7.742, 20.135], [0.519, 4.331, 22.397], [8.732, 0.634, 19.999], [3.986, 1.003, 19.997], [3.272, 4.138, 16.176], [0.572, 2.581, 24.354], [7.021, 0.416, 15.175], [6.981, 1.618, 19.731], [4.518, 4.329, 23.991], [5.814, 9.578, 24.36], [3.287, 10.184, 14.541], [1.606, 7.727, 18.313], [3.053, 0.83, 22.592], [1.957, 6.046, 20.749], [4.518, 7.828, 23.991], [7.588, 3.919, 16.246], [4.169, 2.59, 17.945], [2.061, 0.961, 20.162], [3.049, 4.334, 22.594], [0.571, 6.079, 24.355], [7.725, 5.634, 17.446], [0.524, 0.835, 22.396], [4.519, 0.828, 23.989], [6.153, 1.552, 16.668], [5.222, 9.851, 14.908], [8.302, 0.828, 22.602], [0.216, 4.216, 20.072], [3.372, 2.581, 24.405], [3.372, 6.082, 24.41], [2.701, 8.69, 15.669], [4.709, 7.8, 17.09], [5.358, 3.196, 14.502], [7.106, 6.22, 20.838], [4.705, 9.244, 20.731], [4.081, 4.403, 20.135], [5.098, 7.6, 13.574], [4.126, 5.434, 13.409], [1.224, 5.921, 16.61], [0.394, 9.683, 16.995], [2.593, 5.347, 11.24], [8.086, 9.193, 15.462], [6.712, 6.853, 15.522], [0.368, 7.958, 12.429], [7.381, 9.514, 20.754], [8.659, 3.596, 13.877]]}, "run_times": ["melt and quench of 2 cells with the learned potential PET-MAD, 64 runs (160 atoms): 3,698 to 8,943 s each on 4 vCPUs (AMD EPYC, Intel Xeon).", "r²SCAN relaxation, 128 runs (160 atoms): 133 to 767 s each on 16 vCPUs (AMD EPYC, Intel Xeon).", "HSE06 single point, 4 runs (160 atoms): 456 to 1,087 s each on 16 vCPUs (AMD EPYC, Intel Xeon)."]}